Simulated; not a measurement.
{"formula": "Ba4RhO6", "space_group": "R-3c", "property": "altermagnetism and spin splitting", "method": {"name": "r²SCAN", "program": "dft", "known_error": "Its classing of a given order agreed with a second analysis for all 137 antiferromagnets in our tests, so it is as sure as the calculated order and structure."}, "notes": ["These values belong to the calculated collinear order, which may well not be the real one, and another order would have others.", "The remaining notes are on the crystal's structure and ground state.", "r²SCAN can choose the wrong magnetic order, or give one to a crystal that really has none."], "caution": "The crystal's structure or ground state is in some doubt; see the notes after the results.", "structure": {"cell": {"a": 10.223, "c": 12.652}, "sites": [["Ba", "6a", 0, 0, 0.25], ["Ba", "18e", 0.3691, 0, 0.25], ["Rh", "6b", 0, 0, 0], ["O", "36f", 0.0219, 0.176, 0.4064]], "relaxed_in": "r²SCAN", "starting_structure": "a calculated one from the Alexandria database"}, "values": {"is_altermagnet": false, "largest_spin_moment_within_a_sphere_μB": 0.51, "best_other_order_less_best_altermagnet_meV_per_magnetic_atom": -2.6}, "ground_state": {"method": "r²SCAN", "program": "dft", "energy_above_hull_meV_per_atom": 0, "magnetic_order": "antiferromagnetic"}, "notes_on_the_results": {"notes": ["In the calculated order, spins are opposed in 1/3 of the Rh–Rh pairs at 6.27 Å and in all at 6.33 Å. The real crystal's pattern can be another.", "It isn't an altermagnet, since a translation takes one spin's atoms to the other's, which makes the two spins' bands the same at every k-point. Of the orders that were searched, the best altermagnet lies 2.6 meV per Rh higher. That compares the best order of each sort on the structure and k-points of the search's rougher runs, and so leaves out what each gains by relaxing.", "The remaining notes are on the crystal's structure and ground state.", "A distortion to a lower symmetry strains the crystal by up to 0.5% and shifts atoms by up to 0.05 Å, which is averaged out in the structure that is given.", "Without a U, the gap in r²SCAN of a compound with moments on an open d shell can be several times too narrow.", "The ground state leaves out spin–orbit coupling, which is strong on Rh, and can change or remove the moments, and with them the order and any gap."]}}